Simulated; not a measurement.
{"formula": "NiRu4Al5", "space_group": "P4/mmm", "property": "plasma frequency and Fermi velocity", "method": {"name": "r²SCAN", "program": "The DFT code and BoltzTraP2 26.3.1", "known_error": "In our tests on 28 metals, its plasma frequencies missed the measured ones by 13% in the median and were mostly too high, most of all in the magnets Fe and FeSn, at 1.7 and 2.6 times the measured."}, "notes": ["BoltzTraP2 interpolated the bands from 2530 irreducible k-points. The sums over the Fermi surface are at 300 K, without spin–orbit coupling. The plasma frequency is Drude's, unscreened. All electrons are taken to have one mean free path λ, which isn't calculated. Correlations that make electrons heavier are left out."], "values": {"plasma_frequency_eV": 5.91, "rms_fermi_velocity_1e5_m_per_s": 5.14, "resistivity_times_mean_free_path_1e-16_ohm_m2": 8.5, "lowest_plasma_frequency_eV": 4.68, "highest_plasma_frequency_eV": 6.43, "resistivity_times_mean_free_path_along_best_axis_1e-16_ohm_m2": 6.91, "resistivity_times_mean_free_path_along_worst_axis_1e-16_ohm_m2": 15.7}, "structure": {"cell": {"a": 2.979, "c": 14.639}, "sites": [["Ni", "1a", 0, 0, 0], ["Ru", "2g", 0, 0, 0.1932], ["Ru", "2g", 0, 0, 0.3981], ["Al", "1d", 0.5, 0.5, 0.5], ["Al", "2h", 0.5, 0.5, 0.0973], ["Al", "2h", 0.5, 0.5, 0.2965]], "relaxed_in": "r²SCAN", "starting_structure": "a calculated one from the Alexandria database"}, "ground_state": {"method": "r²SCAN", "program": "dft", "energy_above_hull_meV_per_atom": 31, "magnetic_order": "none"}, "notes_on_the_results": {"notes": ["The plasma frequency is 6.43 eV in the ab plane and 4.68 along c, with a root mean square of 5.91. On their own k-mesh, these sums have 0.66 states per eV and atom at the Fermi level.", "The resistivity times λ is 6.91 × 10⁻¹⁶ Ω m² in the ab plane and 15.7 along c, with a harmonic mean of 8.50."]}, "run_times": {"this_property": ["r²SCAN single point with band energies (10 atoms, 507 k-points, bands at 77 k-points): 14 s on 4 vCPUs (AMD EPYC).", "r²SCAN single point with band energies, 9 runs (10 atoms, 507 k-points): from 7 s (bands at 162 k-points) to 15 s (bands at 1,020 k-points) on 16 vCPUs (AMD EPYC), summing to 95 s.", "BoltzTraP2, band interpolation and Boltzmann transport, 5 runs (10 atoms): from 10 s (11 bands, 77 irreducible k-points) to 66 s (11 bands, 2,530 irreducible k-points) on 4 vCPUs (AMD EPYC), summing to 2.1 min.", "Together these used 35 vCPU-minutes."]}}